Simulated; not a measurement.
{"formula": "Yb7Au3", "space_group": "P6_3mc", "property": "Bader charges", "method": {"name": "r²SCAN, with Bader's analysis of the density", "program": "our DFT code", "known_error": "In our tests on over 100 crystals, our DFT code's and VASP's mean charges of an element differed by 0.01 e in the median, and by about 0.3 e at most, in perchlorates, where our DFT code's match a calculation with all the electrons."}, "notes": ["Sites are numbered by element in the order of the structure's list, and are given only where an element's atoms differ by 0.05 e or more.", "A Bader charge is not an oxidation state: in a salt it's usually smaller, and in an alloy it also counts how the atoms share the space.", "Our own script averages the atoms' charges, and gives any maximum of the density on a bond between two like atoms of a non-metal or metalloid to those atoms.", "Electrons between the atoms, as in an electride, count as an atom's unless the density has a maximum there.", "The values leave out spin–orbit coupling.", "The remaining notes are on the crystal's structure and ground state.", "r²SCAN binds trivalent Yb too weakly, by about 0.6 eV for each Yb atom beyond its usual error, and divalent YbCl₂ by 0.4, in our tests against measurement. It also puts Yb's filled 4f levels too high, which narrows the gap of a compound of divalent Yb or closes it."], "caution": "The crystal's structure or ground state is in some doubt; see the notes after the results.", "values": {"mean_charges_e": {"Yb": 0.94, "Au": -2.19}, "charges_of_unlike_sites_e": {"Yb1": 0.89, "Yb2": 1.04, "Yb3": 0.85}, "mean_basin_volumes_Å3": {"Yb": 23.8, "Au": 39.1}}, "structure": {"cell": {"a": 10.128, "c": 6.401}, "sites": [["Yb", "2b", "1/3", "2/3", 0], ["Yb", "6c", 0.126, 0.874, 0.2009], ["Yb", "6c", 0.4605, 0.5395, 0.488], ["Au", "6c", 0.1897, 0.8103, 0.7662]], "relaxed_in": "r²SCAN", "starting_structure": "a calculated one from the Materials Project"}, "ground_state": {"method": "r²SCAN", "program": "our DFT code", "energy_above_hull_meV_per_atom": 0, "magnetic_order": "none"}, "notes_on_the_results": {"notes": ["The remaining notes are on the crystal's structure and ground state.", "Spin–orbit coupling takes the ground state's density of states at the Fermi level from 0.83 to 2.20 per eV per atom. So large a change may come from a sharp peak, and is then unreliable."]}, "run_times": {"this_property": ["Our DFT code, r²SCAN single point with Bader charges (20 atoms, 200 k-points): 75 s on 16 vCPUs (AMD EPYC)."]}}